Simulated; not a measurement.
{"formula": "YAgCr2O8", "space_group": "I-4", "property": "infrared spectrum", "method": {"name": "r²SCAN, from the harmonic vibrations at Γ and the Born charges", "program": "dft", "known_error": "In our tests of r²SCAN on 200 measured infrared and Raman lines of 41 crystals, half of the frequencies were within 1.6% and nine in ten within 7%, soft ones worst, but no intensity was compared with a measurement."}, "notes": ["By symmetry, the optical modes are 6A, seen in Raman spectra alone; and 9B + 9E, seen in both Raman and infrared spectra.", "Only a few kinds of bond are examined in naming a mode's motion, so it may also stretch others.", "The lines are at their harmonic, transverse frequencies. Stability away from Γ wasn't calculated. Intensities are areas, averaged over directions and for a mole of the formula as it's written. A relative one has the largest as 100, and is null where symmetry forbids the line. Brackets give the direction of the field that is absorbed. Only the main shares of the kinetic energy are given.", "The remaining notes are on the crystal's structure and ground state.", "The gap in r²SCAN is typically 20 to 30% too narrow, by our tests."], "values": {"infrared_active_lines": 18, "strongest_line_cm-1": 858, "its_intensity_km_per_mol": 4781, "total_intensity_km_per_mol": 9632, "highest_polar_longitudinal_frequency_cm-1": 949, "lines": [{"frequency_cm-1": 90, "symmetry": "E (⊥ c)", "relative_intensity": 0, "raman_active": true, "kinetic_energy": "Ag 69%"}, {"frequency_cm-1": 108, "symmetry": "B (∥ c)", "relative_intensity": 0, "raman_active": true, "kinetic_energy": "Ag 67%"}, {"frequency_cm-1": 141, "symmetry": "E (⊥ c)", "relative_intensity": 11, "raman_active": true, "kinetic_energy": "O 61%, Y 35%"}, {"frequency_cm-1": 155, "symmetry": "E (⊥ c)", "relative_intensity": 3, "raman_active": true, "kinetic_energy": "O 57%, Cr 30%", "motion": "shifts CrO₄ groups"}, {"frequency_cm-1": 156, "symmetry": "B (∥ c)", "relative_intensity": 4, "raman_active": true, "kinetic_energy": "Y 37%, Cr 34%, O 24%"}, {"frequency_cm-1": 191, "symmetry": "B (∥ c)", "relative_intensity": 5, "raman_active": true, "kinetic_energy": "Cr 36%, O 34%, Y 28%", "motion": "shifts CrO₄ groups"}, {"frequency_cm-1": 192, "symmetry": "E (⊥ c)", "relative_intensity": 8, "raman_active": true, "kinetic_energy": "O 61%, Y 20%, Cr 19%", "motion": "stretches Y–O"}, {"frequency_cm-1": 203, "symmetry": "A", "relative_intensity": null, "raman_active": true, "kinetic_energy": "O 100%", "motion": "turns CrO₄ groups"}, {"frequency_cm-1": 249, "symmetry": "E (⊥ c)", "relative_intensity": 4, "raman_active": true, "kinetic_energy": "O 85%", "motion": "turns CrO₄ groups"}, {"frequency_cm-1": 285, "symmetry": "A", "relative_intensity": null, "raman_active": true, "kinetic_energy": "O 100%", "motion": "turns CrO₄ groups"}, {"frequency_cm-1": 319, "symmetry": "B (∥ c)", "relative_intensity": 1, "raman_active": true, "kinetic_energy": "O 79%, Cr 21%", "motion": "bends CrO₄ groups"}, {"frequency_cm-1": 354, "symmetry": "A", "relative_intensity": null, "raman_active": true, "kinetic_energy": "O 100%", "motion": "bends CrO₄ groups"}, {"frequency_cm-1": 355, "symmetry": "B (∥ c)", "relative_intensity": 0, "raman_active": true, "kinetic_energy": "O 98%", "motion": "bends CrO₄ groups"}, {"frequency_cm-1": 367, "symmetry": "E (⊥ c)", "relative_intensity": 1, "raman_active": true, "kinetic_energy": "O 80%, Cr 20%", "motion": "bends CrO₄ groups"}, {"frequency_cm-1": 407, "symmetry": "B (∥ c)", "relative_intensity": 0, "raman_active": true, "kinetic_energy": "O 93%", "motion": "bends CrO₄ groups"}, {"frequency_cm-1": 423, "symmetry": "A", "relative_intensity": null, "raman_active": true, "kinetic_energy": "O 100%", "motion": "bends CrO₄ groups"}, {"frequency_cm-1": 432, "symmetry": "E (⊥ c)", "relative_intensity": 2, "raman_active": true, "kinetic_energy": "O 88%", "motion": "bends CrO₄ groups"}, {"frequency_cm-1": 449, "symmetry": "B (∥ c)", "relative_intensity": 0, "raman_active": true, "kinetic_energy": "O 98%", "motion": "bends CrO₄ groups"}, {"frequency_cm-1": 835, "symmetry": "B (∥ c)", "relative_intensity": 48, "raman_active": true, "kinetic_energy": "O 68%, Cr 32%", "motion": "stretches Cr–O antisymmetrically"}, {"frequency_cm-1": 842, "symmetry": "E (⊥ c)", "relative_intensity": 11, "raman_active": true, "kinetic_energy": "O 64%, Cr 36%", "motion": "stretches Cr–O antisymmetrically"}, {"frequency_cm-1": 858, "symmetry": "E (⊥ c)", "relative_intensity": 100, "raman_active": true, "kinetic_energy": "O 64%, Cr 36%", "motion": "stretches Cr–O antisymmetrically"}, {"frequency_cm-1": 861, "symmetry": "A", "relative_intensity": null, "raman_active": true, "kinetic_energy": "O 100%", "motion": "stretches Cr–O symmetrically"}, {"frequency_cm-1": 880, "symmetry": "A", "relative_intensity": null, "raman_active": true, "kinetic_energy": "O 100%", "motion": "stretches Cr–O symmetrically"}, {"frequency_cm-1": 907, "symmetry": "B (∥ c)", "relative_intensity": 1, "raman_active": true, "kinetic_energy": "O 67%, Cr 33%", "motion": "stretches Cr–O antisymmetrically"}]}, "structure": {"cell": {"a": 5.024, "c": 11.407}, "sites": [["Ag", "2a", 0, 0, 0], ["Y", "2c", 0, 0.5, 0.25], ["Cr", "2b", 0, 0, 0.5], ["Cr", "2d", 0, 0.5, 0.75], ["O", "8g", 0.12, 0.2427, 0.4178], ["O", "8g", 0.1363, 0.7453, 0.8254]], "relaxed_in": "r²SCAN", "starting_structure": "a calculated one, made by putting other elements into a structure from the Materials Project or the Crystallography Open Database and relaxing it with the learned potential PET-OMat"}, "ground_state": {"method": "r²SCAN", "program": "dft", "energy_above_hull_meV_per_atom": 7, "magnetic_order": "none"}, "notes_on_the_results": {"notes": ["The Born charges, as means over directions and each element's atoms, are 1.15 for Ag, 4.92 for Y, 3.93 for Cr and −1.74 for O. A line's dipole needn't follow from the mean Born charges, since their principal values run from −3.71 to −0.72 for O."]}, "run_times": {"this_property": ["r²SCAN DFPT Γ-point phonons, permittivity and Born charges with their ground state (12 atoms, 128 k-points, further k-points of its own for the field's response): 97 s on 4 vCPUs (AMD EPYC 9R45)."]}}